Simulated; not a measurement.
{"stack_from_the_bottom_up": "Cu(111) | Al3Ti(112)", "subject": "The electrical resistance and the adhesion of a clean, sharp join of two conductors, as at the floor of a via in a chip's wiring.", "series": ["Sharp joins with Cu(111) (what changes is the other conductor, and with it the match of the lattices)", "Sharp joins with Al3Ti(112) (what changes is the other conductor, and with it the match of the lattices)"], "method": {"structure": "Plane-wave PAW r²SCAN in our DFT code, at 0 K, with a smooth cutoff centred on 450 eV and no spin–orbit coupling. The slab has 135 atoms and 83 Å², with vacuum beyond it and a dipole correction. Its crystals share one plane lattice, at which each bulk was relaxed along the normal. Each lead's outer planes keep that bulk's spacing, and the upper ones move as one block. The rest was relaxed with 10 k-points in the plane and 0.2 eV of Gaussian smearing, without spin.", "search": "The learned potentials PET-MAD-XS and PET-MAD proposed forms, in 360 relaxations and short anneals. Those varied each crystal's translation and twin, and the number of each lead's atoms at its face (by whole formula units), which come from or go to its bulk. 2 of 2 independent searches ended within 0.01 J/m² of PET-MAD's lowest. r²SCAN relaxed 6 forms, and the lowest that kept both leads' crystals whole is given, whose start PET-MAD had put 0.01 J/m² over its own. The faces, their terminations and orientation, and the repeat were chosen, and not searched. The interfaces were kept sharp, so mixing and reaction weren't tried.", "resistance": "Landauer transmission at zero bias between two semi-infinite perfect crystals, from plane-wave PAW DFT in our DFT code, in r²SCAN, PBEsol and LAK (the meta-GGA of Lebeda, Aschebrock and Kümmel), all on one structure. The junction's potential comes from a slab of 270 atoms, with about 15 Å or more of each crystal, k-points that span 38 Å or more, a Gaussian smearing of 0.1 eV and no search for lower electronic states. Each crystal's potential comes from a bulk run of its own. The plane waves fade out smoothly around 450 eV in r²SCAN, 360 eV in PBEsol and 570 eV in LAK. The conductance per area, G, is averaged over the electrons' energies at 300 K, with the atoms at rest, and is summed over 72 inequivalent k-points in r²SCAN, on a fixed mesh of 14×10. With G₁ and G₂ the perfect crystals' ballistic conductances, the specific resistance is 1/G − (1/G₁ + 1/G₂)/2, a formula that takes the arriving electrons' directions to be randomised. 1 fΩ m² is 10⁻¹⁵ Ω m².", "adhesion": "The work of adhesion parts two materials. A bare lead is left with a perfect, pure face, for which any atoms come from or go to its bulk. Each half keeps the stack's plane lattice, and was shaken and relaxed by r²SCAN, with no search for reconstructions. The energies are single points with 22 k-points and 0.15 eV of smearing, extrapolated to none, each with a search for lower electronic states, which tries other magnetic orders in r²SCAN only. PBEsol and RPBE use r²SCAN's structures, scaled evenly to their own mean volume of the two leads."}, "checks_and_errors": {"resistance": "This method missed its lab check. On sharp joins of 27 pairs of elemental metals, the main method differed from the resistances measured in cold, mostly sputtered multilayers by a factor of 1.8 on average, with 16 too high, and several off by over threefold. A magnet counted by a quarter of the sum of its two spins' resistances. Without the 4 pairs that mix most in those samples the mean factor was 1.6. Where two pairs' measurements differ by over 75%, it ordered them rightly 83% of the time. Through a layer of h-BN it was many orders of magnitude under the one measurement, whose transferred sheet may not have been in clean contact. We found no usable measurement for a conducting liner, a residue or a compound's join. As a second code, SIESTA with TBtrans repeated 88 of our smaller junctions in PBEsol, on the same structures and by the same formula. Of those, 53 had a liner or residue, and 81 were drawn at random. It gave no result on 2 more. It hadn't finished 2 more. Our DFT code's whole resistance differed from SIESTA's by a median 1.9%, and by at most 17%.", "adhesion": "Works of adhesion missed our lab check, on 12 similar pairs, nearly all with Cu. Clean cells at 0 K differed from the measurements, most of which were made hot, by 99% of their size on average (10 too high).", "our_tests_of_these_stacks": "In 12 stacks, longer leads with refined k-points moved the resistance by under 4%, but by 9% through graphene. In eight, denser k-points moved the work by under 1%. Relaxing 4 Å more of each lead moved the work by up to 3%, and the resistance by up to 4% in six joins and by 5, 9 and 21% through three crystalline films. In 12 joins drawn at random, a search of twice the effort from another seed found a form over 0.01 J/m² lower once, by 0.02 J/m². Another orientation can change both values far more. ", "limits": "A real join is often rough, mixed or contaminated. A small repeat has no widely spaced misfit dislocations, and fixes the crystals' orientation and strain."}, "layers_in_r²SCAN": {"lower Cu": {"crystal": "fcc", "surface_cells": 15, "principal_strains_in_the_plane_percent": [1.7, -2.1], "strain_along_the_normal_percent": 0.1}, "upper Al3Ti": {"crystal": "D022", "surface_cells": 3, "principal_strains_in_the_plane_percent": [2.2, -1.6], "strain_along_the_normal_percent": -0.2, "least_angle_between_its_closest_rows_and_those_of_the_crystal_below_deg": 11}, "atoms_added_to_the_lower_and_the_upper_lead's_perfect_face": [0, 0]}, "resistance": {"by_method": {"r²SCAN": {"specific_resistance_fOhm_m2": 1.34, "conductance_per_fOhm_m2": 0.3613, "perfect_crystal's_ballistic_conductance_per_fOhm_m2": {"lower Cu": 1.12, "upper Al3Ti": 0.509}, "percent_of_channels_reflected": {"lower Cu": 67.7, "upper Al3Ti": 29.0}, "percent_that_must_reflect_for_want_of_a_channel_at_the_same_wavevector_of_this_cell": {"lower Cu": 55.0, "upper Al3Ti": 0.0}, "change_in_the_resistance_on_every_other_k_point_percent": -1.1}, "PBEsol": {"specific_resistance_fOhm_m2": 1.35, "conductance_per_fOhm_m2": 0.3597, "perfect_crystal's_ballistic_conductance_per_fOhm_m2": {"lower Cu": 1.12, "upper Al3Ti": 0.507}, "percent_of_channels_reflected": {"lower Cu": 67.8, "upper Al3Ti": 29.0}, "percent_that_must_reflect_for_want_of_a_channel_at_the_same_wavevector_of_this_cell": {"lower Cu": 55.0, "upper Al3Ti": 0.0}, "change_in_the_resistance_on_every_other_k_point_percent": -0.9}, "LAK": {"specific_resistance_fOhm_m2": 1.33, "conductance_per_fOhm_m2": 0.363, "perfect_crystal's_ballistic_conductance_per_fOhm_m2": {"lower Cu": 1.12, "upper Al3Ti": 0.511}, "percent_of_channels_reflected": {"lower Cu": 67.5, "upper Al3Ti": 29.0}, "percent_that_must_reflect_for_want_of_a_channel_at_the_same_wavevector_of_this_cell": {"lower Cu": 54.0, "upper Al3Ti": 0.0}, "change_in_the_resistance_on_every_other_k_point_percent": -0.8}}, "range_across_methods_as_percent_of_their_mean": 1.2, "what_it_adds_to_a_via_of_10_by_10_nm_in_r²SCAN_ohm": 13.4, "specific_resistance_if_the_join_scattered_every_electron_at_random_from_r²SCAN's_leads_fOhm_m2": 1.43}, "adhesion": {"lower Cu | upper Al3Ti": {"work_of_adhesion_J_m2": {"r²SCAN": 2.78, "PBEsol": 2.97, "RPBE": 2.19}, "work_functions_of_the_parted_faces_in_r²SCAN_eV": {"lower half": 4.85, "upper half": 4.09}}}, "bonds_and_charges_in_r²SCAN": {"lower Cu | upper Al3Ti": {"spacing_of_the_two_first_layers_A": 2.17, "their_ranges_of_heights_A": [0.36, 0.19], "pairs_of_the_two_materials": {"Cu-Al": {"shortest_A": 2.37, "within_3.04_A": {"per_nm2": 32.7, "mean_A": 2.63}}, "Cu-Ti": {"shortest_A": 2.44, "within_3.32_A": {"per_nm2": 13.3, "mean_A": 2.85}}}, "atoms_at_the_interface": {"lower Cu": {"Cu": {"atoms": 15, "mean_hirshfeld_moment_muB": 0.0}}, "upper Al3Ti": {"Ti": {"atoms": 3, "mean_hirshfeld_moment_muB": 0.03}, "Al": {"atoms": 9, "mean_hirshfeld_moment_muB": 0.0}}}}, "the leads' deeper relaxed planes": {"lower Cu": {"Cu": {"atoms": 30, "mean_hirshfeld_moment_muB": 0.0}}, "upper Al3Ti": {"Ti": {"atoms": 6, "mean_hirshfeld_moment_muB": 0.0}, "Al": {"atoms": 18, "mean_hirshfeld_moment_muB": 0.0}}}}, "notes": ["r²SCAN found moments of up to 0.8 μB in the stack and 0.9 μB in the upper half, counting the slab's far faces. The other methods' single points lost them, so those moments may be an artefact of r²SCAN."], "structure": {"about": "The relaxed slab. Its first 30 atoms and its next 24 are perfect crystal, which the lower and the upper lead continue.", "cell_A": [[7.4971, 0.0, 0.0], [-4.1147, 11.0188, 0.0], [0.0, 0.0, 33.0]], "atoms_A": [["Cu", 2.572, 3.04, 8.567], ["Cu", 1.249, 5.244, 8.567], ["Cu", -0.074, 7.448, 8.567], ["Cu", -1.397, 9.652, 8.567], ["Cu", 1.395, 0.837, 8.567], ["Cu", 0.072, 3.04, 8.567], ["Cu", -1.25, 5.244, 8.567], ["Cu", -2.573, 7.448, 8.567], ["Cu", 3.601, 9.652, 8.567], ["Cu", 6.393, 0.837, 8.567], ["Cu", 5.071, 3.04, 8.567], ["Cu", 3.748, 5.244, 8.567], ["Cu", 2.425, 7.448, 8.567], ["Cu", 1.102, 9.652, 8.567], ["Cu", 3.894, 0.837, 8.567], ["Cu", 1.34, 3.8, 6.5], ["Cu", 0.017, 6.004, 6.5], ["Cu", -1.305, 8.208, 6.5], ["Cu", -2.628, 10.412, 6.5], ["Cu", 0.164, 1.597, 6.5], ["Cu", -1.159, 3.8, 6.5], ["Cu", 5.015, 6.004, 6.5], ["Cu", 3.693, 8.208, 6.5], ["Cu", 2.37, 10.412, 6.5], ["Cu", 5.162, 1.597, 6.5], ["Cu", 3.839, 3.8, 6.5], ["Cu", 2.516, 6.004, 6.5], ["Cu", 1.194, 8.208, 6.5], ["Cu", -0.129, 10.412, 6.5], ["Cu", 2.663, 1.597, 6.5], ["Ti", 6.448, 0.469, 23.783], ["Ti", -1.294, 7.815, 23.783], ["Ti", 2.577, 4.142, 23.783], ["Al", -3.229, 9.651, 23.783], ["Al", 0.642, 5.978, 23.783], ["Al", 4.512, 2.305, 23.783], ["Al", 1.491, 8.733, 23.784], ["Al", 5.361, 5.06, 23.784], ["Al", 1.735, 1.387, 23.784], ["Al", 3.419, 6.897, 23.782], ["Al", -0.207, 3.224, 23.782], ["Al", -0.451, 10.57, 23.782], ["Ti", -2.19, 10.683, 26.064], ["Ti", 1.681, 7.01, 26.064], ["Ti", 5.551, 3.337, 26.064], ["Al", -0.254, 8.846, 26.064], ["Al", 3.616, 5.173, 26.064], ["Al", -0.01, 1.5, 26.064], ["Al", 4.465, 7.928, 26.065], ["Al", 0.839, 4.255, 26.065], ["Al", 4.709, 0.582, 26.065], ["Al", -1.103, 6.092, 26.063], ["Al", 2.767, 2.419, 26.063], ["Al", 2.523, 9.765, 26.063], ["Cu", 6.037, 0.666, 14.792], ["Cu", 4.915, 2.965, 14.509], ["Cu", 3.833, 5.239, 14.844], ["Cu", 2.409, 7.375, 14.85], ["Cu", 0.851, 9.484, 14.821], ["Cu", 3.608, 0.856, 14.805], ["Cu", 2.48, 3.062, 14.824], ["Cu", 1.27, 5.121, 14.847], ["Cu", -0.087, 7.231, 14.744], ["Cu", -1.564, 9.635, 14.735], ["Cu", 1.154, 0.76, 14.8], ["Cu", -0.123, 2.816, 14.752], ["Cu", -1.195, 5.003, 14.762], ["Cu", -2.493, 7.399, 14.869], ["Cu", 3.423, 9.581, 14.832], ["Cu", 4.995, 1.483, 12.628], ["Cu", 3.666, 3.77, 12.638], ["Cu", 2.432, 5.929, 12.752], ["Cu", 1.125, 8.111, 12.718], ["Cu", -0.25, 10.344, 12.713], ["Cu", 2.49, 1.55, 12.707], ["Cu", 1.186, 3.706, 12.725], ["Cu", -0.057, 5.891, 12.686], ["Cu", -1.367, 8.126, 12.696], ["Cu", -2.764, 10.343, 12.705], ["Cu", -0.012, 1.486, 12.671], ["Cu", -1.281, 3.71, 12.598], ["Cu", 4.957, 5.937, 12.732], ["Cu", 3.638, 8.119, 12.742], ["Cu", 2.236, 10.301, 12.712], ["Cu", 3.792, 2.283, 10.615], ["Cu", 2.461, 4.494, 10.625], ["Cu", 1.179, 6.683, 10.64], ["Cu", -0.136, 8.885, 10.64], ["Cu", 2.636, 0.076, 10.644], ["Cu", 1.292, 2.277, 10.626], ["Cu", -0.012, 4.48, 10.607], ["Cu", -1.32, 6.682, 10.627], ["Cu", -2.639, 8.887, 10.637], ["Cu", 0.136, 0.059, 10.625], ["Cu", 6.293, 2.265, 10.599], ["Cu", 4.971, 4.495, 10.614], ["Cu", 3.68, 6.679, 10.653], ["Cu", 2.367, 8.874, 10.643], ["Cu", 5.138, 0.052, 10.61], ["Ti", 5.042, 2.903, 16.942], ["Ti", -2.683, 10.251, 17.012], ["Ti", 1.14, 6.599, 17.021], ["Al", 7.05, 1.114, 16.892], ["Al", -0.835, 8.374, 16.829], ["Al", 2.895, 4.559, 16.97], ["Al", 4.226, 0.062, 16.966], ["Al", 3.817, 7.449, 16.993], ["Al", 0.228, 3.885, 16.928], ["Al", 2.044, 9.296, 16.98], ["Al", -1.749, 5.684, 16.972], ["Al", 2.247, 1.855, 16.938], ["Ti", 0.507, 2.095, 19.208], ["Ti", 0.249, 9.412, 19.184], ["Ti", 4.087, 5.745, 19.209], ["Al", 2.45, 0.245, 19.25], ["Al", 2.178, 7.594, 19.264], ["Al", -1.458, 3.921, 19.226], ["Al", 3.056, 10.365, 19.224], ["Al", -0.599, 6.675, 19.214], ["Al", 3.289, 2.99, 19.22], ["Al", -2.534, 8.514, 19.21], ["Al", 1.325, 4.844, 19.241], ["Al", 5.227, 1.172, 19.196], ["Ti", 3.478, 1.279, 21.496], ["Ti", 3.23, 8.625, 21.5], ["Ti", -0.402, 4.947, 21.494], ["Al", 1.295, 10.461, 21.483], ["Al", -2.333, 6.787, 21.489], ["Al", 1.538, 3.112, 21.498], ["Al", -1.489, 9.54, 21.504], ["Al", 2.381, 5.871, 21.514], ["Al", 6.251, 2.195, 21.499], ["Al", 0.439, 7.699, 21.504], ["Al", 4.314, 4.03, 21.502], ["Al", 0.694, 0.357, 21.508]]}, "run_times": ["r²SCAN relaxation of a bulk crystal, in our DFT code (1 atoms): 5 s on 8 vCPUs (AMD EPYC).", "r²SCAN relaxation of a bulk crystal, in our DFT code (4 atoms): 20 s on 16 vCPUs (Intel Xeon).", "r²SCAN relaxation of the bulk crystals on their common plane lattice, in our DFT code (4 atoms): 86 s on 16 vCPUs (Intel Xeon).", "search for the stack's forms with the learned potentials PET-MAD-XS and PET-MAD, 2 runs (135 atoms): 548 to 576 s each on 16 vCPUs (AMD EPYC).", "r²SCAN relaxation of the stack, in our DFT code, 6 runs (133 to 135 atoms): 162 to 1,775 s each on 16 vCPUs (AMD EPYC, Intel Xeon).", "r²SCAN single point of a strained bulk crystal, in our DFT code (1 atoms): 47 s on 16 vCPUs (AMD EPYC).", "r²SCAN single point, in our DFT code (135 atoms): 1,842 s on 32 vCPUs (AMD EPYC).", "r²SCAN relaxation of one of the parted halves, in our DFT code, 3 runs (60 to 75 atoms): 75 to 201 s each on 16 vCPUs (AMD EPYC, Intel Xeon).", "r²SCAN single point, in our DFT code, 3 runs (60 to 75 atoms): 1,645 to 2,453 s each on 16 vCPUs (AMD EPYC, Intel Xeon).", "PBEsol relaxation of a bulk crystal, in our DFT code (1 atoms): 5 s on 8 vCPUs (AMD EPYC).", "PBEsol relaxation of a bulk crystal, in our DFT code (4 atoms): 31 s on 16 vCPUs (Intel Xeon).", "PBEsol single point, in our DFT code, 2 runs (60 to 75 atoms): 87 to 474 s each on 16 vCPUs (AMD EPYC, AMD EPYC 9R45).", "RPBE relaxation of a bulk crystal, in our DFT code (1 atoms): 5 s on 8 vCPUs (AMD EPYC).", "RPBE relaxation of a bulk crystal, in our DFT code (4 atoms): 55 s on 16 vCPUs (Intel Xeon).", "RPBE single point, in our DFT code, 2 runs (60 to 75 atoms): 365 to 489 s each on 16 vCPUs (AMD EPYC, Intel Xeon).", "PBEsol single point, in our DFT code (135 atoms): 27 s on one H100.", "RPBE single point, in our DFT code (135 atoms): 39 s on one H100.", "r²SCAN transmission in our DFT code (270 atoms): 121 s on one H100.", "PBEsol transmission in our DFT code (270 atoms): 100 s on one H100.", "LAK transmission in our DFT code (270 atoms): 196 s on one H100."]}